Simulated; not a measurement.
{"formula": "BaSrAuBi", "space_group": "F-43m", "property": "orbital make-up of the electronic states", "method": {"name": "r²SCAN+rVV10, with Löwdin's projections of the states", "program": "our DFT code", "known_error": "In our tests on 61 crystals, our DFT code and VASP agreed within 0.05 eV on a centre and 1 point on a share nine times in ten, but another choice of orbitals often changes a share by 10 to 60% of itself, and typically moves a centre by 0.1 eV, or by 0.3 for an early metal's d and 0.7 for a metal's p."}, "notes": ["Our DFT code projects the states on free atoms' orbitals, made orthogonal by Löwdin's method, and our own script averages over energy, so counts and shares are approximate.", "A shell's centre is the mean energy of the middle 80% of its filled states, over all its element's atoms, and its marks are the means around their 10% and 90% points. Its count includes its share of the bonds, so a formally empty shell has one too.", "Energies are from the valence-band top, and states are counted down to −12 eV, or −17 for Ba 5p, Bi 6s and Bi 6p. A shell may have gaps between its marks, so its centre is a mean and needn't be a level. Weight in a distant band can pull a mark far out, and the centre too.", "The shares of the highest filled and the lowest empty state are means over any states that are degenerate with them. Those within 0.3 eV can differ, since a flatter band nearby can outweigh that state.", "The rest of the states lies in shells that aren't named, such as most elements' outer s, or in no orbital, as between the atoms. Most metals' empty p shells aren't projected on, so their neighbours' counts and shares take in part of that weight.", "The empty d shells of Ba and Sr are projected on for the shares, and not for the counts.", "The d shells of Ba and Sr are wide enough to take in part of the neighbours' states, so their weight in the filled states can be too high.", "These states are calculated without spin–orbit coupling, which would split Au 5d, Ba 5p and Bi 6p.", "The remaining notes are on the crystal's structure and ground state.", "Without spin–orbit coupling, the gap in r²SCAN+rVV10 of a compound of Pb, Bi or Po can be far wider than the real one, as it is in PbTe and Bi₂Te₃.", "With spin–orbit coupling a gap in r²SCAN+rVV10 is usually too narrow, so it needn't be nearer the real one than the gap without."], "values": {"filled_shells": {"Ba 5p": {"electrons_per_atom": 6.0, "centre_eV": -13.67, "lower_mark_eV": -13.8, "upper_mark_eV": -13.3}, "Au 5d": {"electrons_per_atom": 9.9, "centre_eV": -3.72, "lower_mark_eV": -3.9, "upper_mark_eV": -3.6}, "Bi 6s": {"electrons_per_atom": 1.8, "centre_eV": -9.98, "lower_mark_eV": -10.5, "upper_mark_eV": -9.5}, "Bi 6p": {"electrons_per_atom": 4.8, "centre_eV": -1.36, "lower_mark_eV": -3.2, "upper_mark_eV": -0.6}}, "shares_within_0.3_eV_of_the_valence_band_top_percent": {"Bi 6p": 52, "Sr 4d": 10, "Ba 5d": 9, "Au 5d": 2, "Bi 6s": 1, "the rest": 26}, "shares_within_0.3_eV_of_the_conduction_band_bottom_percent": {"Ba 5d": 40, "Sr 4d": 26, "Bi 6s": 9, "Bi 6p": 5, "Au 5d": 1, "the rest": 20}, "shares_of_the_highest_filled_state_percent": {"Bi 6p": 56, "Ba 5d": 7, "Sr 4d": 6, "Au 5d": 3, "the rest": 29}, "shares_of_the_lowest_empty_state_percent": {"Ba 5d": 43, "Sr 4d": 28, "Bi 6s": 11, "the rest": 18}}, "structure": {"cell": {"a": 8.105}, "sites": [["Ba", "4a", 0, 0, 0], ["Sr", "4b", 0.5, 0.5, 0.5], ["Au", "4c", 0.25, 0.25, 0.25], ["Bi", "4d", 0.75, 0.75, 0.75]], "relaxed_in": "r²SCAN+rVV10", "starting_structure": "a calculated one from the Alexandria database"}, "ground_state": {"method": "r²SCAN+rVV10", "program": "our DFT code", "energy_above_hull_meV_per_atom": 44, "magnetic_order": "none"}, "notes_on_the_results": {"notes": ["The highest energy at which Ba 5p holds most of the states is −13.57 eV, and the next band begins 3.20 eV above that."]}, "run_times": {"this_property": ["Our DFT code, r²SCAN+rVV10 single point with density of states, 2 runs (4 atoms, 6×6×6 k-mesh, 12×12×12 k-mesh for the density of states): 21 to 22 s each on 4 vCPUs (AMD EPYC).", "Of these, the runs added for the analysis of the shells (methods run: r²SCAN+rVV10) used 88 vCPU-seconds.", "Of these, the runs added for the analysis of the band edges (methods run: r²SCAN+rVV10) used 84 vCPU-seconds.", "A calculation may also rest on runs that weren't added for it."]}}